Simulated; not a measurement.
{"formula": "Er2Ni3Si5", "space_group": "Ibam", "property": "orbital make-up of the electronic states", "method": {"name": "r²SCAN, with Löwdin's projections of the states", "program": "our DFT code", "known_error": "In our tests on 61 crystals, our DFT code and VASP agreed within 0.05 eV on a centre and 1 point on a share nine times in ten, but another choice of orbitals often changes a share by 10 to 60% of itself, and typically moves a centre by 0.1 eV, or by 0.3 for an early metal's d and 0.7 for a metal's p."}, "notes": ["Our DFT code projects the states on free atoms' orbitals, made orthogonal by Löwdin's method, and our own script averages over energy, so counts and shares are approximate.", "A shell's centre is the mean energy of the middle 80% of its filled states, over all its element's atoms, and its marks are the means around their 10% and 90% points. Its count includes its share of the bonds, so a formally empty shell has one too.", "Energies are from the Fermi level, and states are counted down to −12 eV, or −17 for Er 5d and Si 3p. A shell may have gaps between its marks, so its centre is a mean and needn't be a level. Weight in a distant band can pull a mark far out, and the centre too.", "Densities of states are of both spins, and are converged to about 5%, except beside narrow peaks and in dips. Those at the Fermi level are averaged over about 0.1 eV, so beside a steep edge they take in its tail.", "The rest of the states lies in shells that aren't named, such as most elements' outer s, or in no orbital, as between the atoms. Most metals' empty p shells aren't projected on, so their neighbours' counts and shares take in part of that weight.", "The d shell of Er is wide enough to take in part of the neighbours' states, so its weight in the filled states and at the Fermi level can be too high.", "The remaining notes are on the crystal's structure and ground state.", "Er is calculated as trivalent, with its 4f electrons held in the core, so their moment and levels are left out. Its PAW file is pslibrary's, regenerated with an added f projector that was set by agreement with VASP."], "structure": {"cell": {"a": 9.515, "b": 10.967, "c": 5.595}, "sites": [["Er", "8j", 0.2363, 0.3687, 0], ["Ni", "4a", 0, 0, 0.25], ["Ni", "8j", 0.114, 0.6339, 0], ["Si", "4b", 0.5, 0, 0.25], ["Si", "8g", 0, 0.2349, 0.25], ["Si", "8j", 0.1518, 0.1075, 0]], "relaxed_in": "r²SCAN", "starting_structure": "a calculated one from the Materials Project"}, "values": {"filled_shells": {"Er 5d": {"electrons_per_atom": 2.5, "centre_eV": -3.47, "lower_mark_eV": -8.9, "upper_mark_eV": -0.7}, "Ni 3d": {"electrons_per_atom": 8.9, "centre_eV": -2.93, "lower_mark_eV": -4.5, "upper_mark_eV": -1.5}, "Si 3p": {"electrons_per_atom": 2.9, "centre_eV": -4.41, "lower_mark_eV": -8.7, "upper_mark_eV": -1.3}}, "states_at_the_fermi_level_per_eV_per_atom": 0.24, "mean_states_per_eV_per_atom_in_ranges_from_the_fermi_level": {"−1.5 to 0 eV": 0.38, "−0.3 to 0 eV": 0.27, "0 to 0.3 eV": 0.25, "0 to 1.5 eV": 0.28}, "shares_at_the_fermi_level_percent": {"Si 3p": 34, "Ni 3d": 31, "Er 5d": 23, "the rest": 13}, "states_at_the_fermi_level_per_eV_per_atom_of_its_element": {"Er 5d": 0.28, "Ni 3d": 0.25, "Si 3p": 0.16}}, "ground_state": {"method": "r²SCAN", "program": "our DFT code", "energy_above_hull_meV_per_atom": 0, "magnetic_order_without_4f_moments": "none"}, "notes_on_the_results": {"notes": ["Within 1.5 eV of the Fermi level the density of states, per eV and atom and averaged over about 0.1 eV, is highest (0.56) at the lower end of that range. Within 1.5 eV of the Fermi level it is lowest (0.19) at −0.40 eV."]}, "run_times": {"this_property": ["Our DFT code, r²SCAN single point with density of states (20 atoms, 7×7×7 k-mesh, 13×13×13 k-mesh for the density of states): 92 s on 16 vCPUs (AMD EPYC)."]}}